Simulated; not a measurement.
{"formula": "Ag2CdGeTe4", "space_group": "I-4", "property": "large polarons", "method": {"name": "r²SCAN+rVV10, by Fröhlich's model and Feynman's solution of it, from the band masses, the Born charges and the vibrations at Γ, with the response to a field in r²SCAN", "program": "dft", "known_error": "In our tests on six simple semiconductors and halides, the electrons' coupling lay within 20% of the value that follows from measurements in five (listed by Devreese, arXiv:cond-mat/0004497) and was half of it in CuCl (whose measured phonon we took from memory), and holes, edges of d or f bands and compounds of Pb, Bi or Po weren't tested."}, "notes": ["Spin–orbit coupling is left out. Where an edge is made of the levels of Te, other than s levels, it can change that carrier's mass severalfold, and the other values change with the mass.", "Masses are in electron masses, at the polar phonons' energy from each band edge, and α is the Fröhlich coupling. The model leaves out short-range forces, which can trap a carrier whatever its α.", "The remaining notes are on the crystal's structure and ground state.", "The ground state's two gaps alone don't show whether spin–orbit coupling has inverted the bands.", "r²SCAN+rVV10 puts Cu's and Ag's filled d levels too high, so such a compound's gap is typically 0.6 to 1.1 eV too narrow, and can close.", "With spin–orbit coupling a gap in r²SCAN+rVV10 is usually too narrow, unless the bands are inverted, so it needn't be nearer the real one than the gap without."], "caution": "Some of these results are doubtful; see the notes after them.", "structure": {"cell": {"a": 6.387, "c": 12.422}, "sites": [["Ag", "2a", 0, 0, 0], ["Ag", "2c", 0, 0.5, 0.25], ["Cd", "2b", 0, 0, 0.5], ["Ge", "2d", 0, 0.5, 0.75], ["Te", "8g", 0.2334, 0.2579, 0.8699]], "relaxed_in": "r²SCAN+rVV10", "starting_structure": "a calculated one, made by putting other elements into a structure from the Materials Project or the Crystallography Open Database and relaxing it with the learned potential PET-OMat"}, "values": {"electron_frohlich_coupling": null, "electron_polaron_binding_meV": null, "electron_polaron_mass_m_e": null, "hole_frohlich_coupling": null, "hole_polaron_binding_meV": null, "hole_polaron_mass_m_e": null, "mean_longitudinal_polar_phonon_meV": null}, "ground_state": {"method": "r²SCAN+rVV10", "program": "dft", "energy_above_hull_meV_per_atom": 6, "magnetic_order": "none"}, "notes_on_the_results": {"notes": ["A polar vibration is so soft that the coupling depends on small errors in the forces. The lowest polar one lies at 20 cm⁻¹, and its kinetic energy is 48% Ag, 41% Te and 10% Cd. Adding (2.5 meV)² to the square of each vibration's energy changes the coupling by more than our limit of 8%.", "ε∞ is 11.70 and ε₀ is 13.9, and 1/ε∞ − 1/ε₀, as a mean over directions, is 0.0136. The longitudinal polar modes that screen most lie between 7 and 27 meV. One mean stands for them only roughly. Of all this, only ε∞ counts as a value.", "Electrons, at Γ: the conductivity mass is 0.053, and α uses ⟨√m⟩² = 0.053. Summed over the polar modes, α is 0.09, and with a mean phonon of 17 meV the length √(ħ/2mω) is 64.5 Å. The polaron is bound by 1.6 meV, and its mass is 0.054. None of these numbers for the electrons counts as a value, since they rest on that soft vibration.", "Holes, at Γ: the conductivity mass is 0.21, and α uses ⟨√m⟩² = 0.29. Summed over the polar modes, α is 0.22, and with a mean phonon of 17 meV the length √(ħ/2mω) is 27.8 Å. The polaron is bound by 3.8 meV, and its mass is 0.22. With the band's anisotropy, the coupling is taken to add to the polaron's mass as α = 0.37 would in a round band. By direction and band, the masses run from about 0.050 to 0.70 or more, so one mass stands for them only roughly. None of these numbers for the holes counts as a value, since they rest on that soft vibration.", "With so narrow a calculated gap, ε∞ and a light band's mass can be far off, and the polarons' values with them."]}, "run_times": {"this_property": ["r²SCAN+rVV10 finite-difference Γ-point phonons with their ground state (8 atoms, 144 k-points): 2.2 min on 16 vCPUs (AMD EPYC).", "r²SCAN DFPT permittivity and Born charges with their ground state (8 atoms, 144 k-points, further k-points of its own for the field's response): 75 s on 16 vCPUs (AMD EPYC).", "r²SCAN+rVV10 single point with band energies, 2 runs (8 atoms, 5×5×5 k-mesh): 17 s (bands at 5 k-points) and 29 s (bands at 49 k-points) on 4 vCPUs (AMD EPYC).", "Together these used 59 vCPU-minutes."]}}